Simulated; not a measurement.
{"formula": "CsPbI3", "space_group": "Pnma", "property": "relaxed structure and ground state", "method": {"name": "r²SCAN", "program": "VASP 6.6.1", "in_general": "The crystal is relaxed with density functional theory in VASP, a plane-wave PAW code, using r²SCAN, a meta-GGA functional, with spin. DFT starts from a learned potential's guess (PET-MAD or PET-OMat) where that lies near the starting structure, and from the starting structure too where the guess goes far. A few collinear magnetic orders are tried wherever a moment survives, and the relaxation keeps the starting symmetry unless such an order lowers it. All this is at 0 K, for perfectly ordered crystals, without zero-point energy, spin–orbit coupling, a Hubbard U or long-range dispersion forces. VASP gives the energies, forces and stresses, and our own optimiser moves the atoms and the cell, with the stress corrected for the finite cutoff.", "caveats": ["Spin–orbit coupling, which is left out, may narrow this gap. In our tests on 186 insulators with lead, pooled over methods from PBE and r²SCAN to hybrids and G₀W₀, it took 0.3 eV off the gap in the median, and up to 1.4.", "Two forms have this group. This is the black perovskite, and the yellow form is calculated apart."]}, "values": {"volume_Å3_per_atom": 48.84, "density_g_per_cm3": 4.9, "formation_energy_eV_per_atom": -1.192, "cohesive_energy_eV_per_atom": 2.64, "band_gap_eV": 2.1, "least_direct_gap_eV": 2.1, "magnetic_order": "none"}, "structure": {"cell": {"a": 9.072, "b": 12.575, "c": 8.562}, "sites": [["Cs", "4c", 0.0773, 0.25, 0.472], ["Pb", "4a", 0, 0, 0], ["I", "4c", 0.4945, 0.25, 0.5769], ["I", "8d", 0.1973, 0.538, 0.6916]], "relaxed_in": "r²SCAN", "starting_structure": "a measured one from the Crystallography Open Database", "before_relaxation": {"space_group": "Pnma", "cell": {"a": 8.864, "b": 12.484, "c": 8.578}, "sites": [["Cs", "4c", 0.0616, 0.25, 0.4799], ["Pb", "4a", 0, 0, 0], ["I", "4c", 0.497, 0.25, 0.5646], ["I", "8d", 0.1987, 0.5327, 0.6955]]}}, "measured": ["Measured at 295 K: a = 8.864 Å, b = 12.484 Å and c = 8.578 Å (Straus et al., Journal of the American Chemical Society, 2019; COD 4127359). The relaxed volume is 2.9% larger. In the measured cell, the relaxed fractional coordinates put every atom within 0.16 Å of its measured place."], "notes_on_the_results": {"notes": ["Relaxed CsPbI₃: space group Pnma, 20 atoms in the primitive cell, 48.84 Å³ per atom, 4.90 g/cm³", "Neighbours: Cs has 8 I at 3.89 to 4.22 Å [1 more I at 4.76 Å]. Pb has 6 I (2 at 3.21 and 4 at 3.23 Å) [PbI₆ octahedron]. I1 has 2 Pb at 3.21 Å (156° apart) and 2 Cs at 3.89 and 3.93 Å. I2 has 2 Pb at 3.23 Å (150° apart) and 3 Cs (1 at 3.91, 1 at 4.13 and 1 at 4.22 Å).", "DFT ends in this structure both from the starting structure and from a learned potential's guess.", "Formation energy: −1.192 eV per atom, from bcc Cs (space group Im-3m), fcc Pb (space group Fm-3m) and solid I₂ (space group Cmce).", "Magnetism: no moments survive from a start with parallel spins.", "Band gap (r²SCAN): 2.10 eV, direct, at Γ. Spin–orbit coupling, which is left out, may narrow this gap. In our tests on 186 insulators with lead, pooled over methods from PBE and r²SCAN to hybrids and G₀W₀, it took 0.3 eV off the gap in the median, and up to 1.4."]}, "run_times": {"this_calculation": ["VASP, r²SCAN single point, 2 runs (20 atoms, 8 k-points, spin-polarised, light settings): 17 min each on 4 vCPUs (Intel Xeon).", "The learned potential PET-OMat, finite-difference Hessian to precondition DFT's relaxation, 3 runs (20 atoms): 8 s each on 4 vCPUs (Intel Xeon), summing to 24 s.", "VASP, r²SCAN relaxation, 3 runs (20 atoms): from 10 min (4 k-points, 5 steps) to 12 min (24 k-points, 3 steps) on 16 vCPUs (AMD EPYC), summing to 33 min.", "VASP, r²SCAN single point with band energies (20 atoms, 12 k-points, bands at 51 k-points): 14 min on 16 vCPUs (AMD EPYC).", "Together these used 15 vCPU-hours."]}}